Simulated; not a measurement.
{"formula": "LaZr3N4", "space_group": "P6_3/mmc", "property": "Bader charges", "method": {"name": "r²SCAN, with Bader's analysis of the density", "program": "our DFT code", "known_error": "In our tests on over 100 crystals, our DFT code's and VASP's mean charges of an element differed by 0.01 e in the median, and by about 0.3 e at most, in perchlorates, where our DFT code's match a calculation with all the electrons."}, "notes": ["Sites are numbered by element in the order of the structure's list, and are given only where an element's atoms differ by 0.05 e or more.", "A Bader charge is not an oxidation state: in a salt it's usually smaller, and in an alloy it also counts how the atoms share the space.", "Our own script averages the atoms' charges, and gives any maximum of the density on a bond between two like atoms of a non-metal or metalloid to those atoms.", "Electrons between the atoms, as in an electride, count as an atom's unless the density has a maximum there."], "values": {"mean_charges_e": {"La": 1.41, "Zr": 2.07, "N": -1.9}, "charges_of_unlike_sites_e": {"Zr1": 2.02, "Zr2": 2.09, "N1": -1.84, "N2": -1.97}, "mean_basin_volumes_Å3": {"La": 18.7, "Zr": 11.5, "N": 13.2}}, "structure": {"cell": {"a": 3.302, "c": 22.468}, "sites": [["La", "2c", "1/3", "2/3", 0.25], ["Zr", "2a", 0, 0, 0], ["Zr", "4f", "1/3", "2/3", 0.6179], ["N", "4e", 0, 0, 0.1709], ["N", "4f", "1/3", "2/3", 0.058]], "relaxed_in": "r²SCAN", "starting_structure": "a calculated one from the Alexandria database"}, "ground_state": {"method": "r²SCAN", "program": "our DFT code", "energy_above_hull_meV_per_atom": 21, "magnetic_order": "none"}, "run_times": {"this_property": ["Our DFT code, r²SCAN single point with Bader charges (16 atoms, 675 k-points): 31 s on 4 vCPUs (AMD EPYC)."]}}